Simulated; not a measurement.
{"formula": "MnFe3", "space_group": "P6_3/mmc", "property": "magnetic ground state among collinear orders", "method": {"name": "r²SCAN", "program": "dft", "known_error": "On metals of V to Ni other than oxides and halides in our tests, it told rightly whether a magnet has a net moment or is an antiferromagnet in 82 of 96, made strong magnets' net moments 14% too large on average, and gave moments to 13 of 22 that have no magnetic order. Its competing phases and elements may have used any of our builds. Put on one zero, their energies agreed within 0.13 meV per atom in nine of ten, but about one magnetic run in fifty ended in another state."}, "notes": ["The moments are spins alone, and a site's is that within a sphere whose radius is about 0.4 of its atom's shortest bond.", "A label such as Mn1 counts that element's sites, in the structure's order.", "Moments that are too large can reverse the polarisation's sign, as they do in iron.", "r²SCAN puts the magnetic metals Cr, Fe and Co too low in energy beside many of their compounds, so one that has been made can seem unstable, most of all where that element is among its competing phases.", "In our tests r²SCAN made most magnetic metals' net moments too large, a few by over half. A weak moment can be several times too large, and even a large one may not be real."], "caution": "Some of these results are doubtful; see the notes after them.", "values": {"magnetic_order": "ferrimagnetic", "kind_of_order_is_decided_in_this_method": true, "net_moment_μB_per_formula_unit": 3.0, "magnetisation_T": 0.73, "site_moments_μB": {"Mn1": -3.8, "Mn2": -3.76, "Fe1": 2.41, "Fe2": 2.36}, "spin_polarisation_at_fermi_level_percent": -84, "list_of_orders": [{"order": "the ground state's order (spins opposed in none of the Fe1–Fe2 pairs at 2.54 Å, all of the Fe1–Mn2 pairs at 2.56 Å and all of the Fe1–Mn1 pairs at 2.57 Å)", "energy_meV_per_magnetic_atom": -53}, {"order": "parallel spins (2.9 μB on Fe)", "energy_meV_per_magnetic_atom": 0}, {"order": "spins opposed in none of the Fe1–Fe2 pairs at 2.54 Å, none of the Fe1–Mn2 pairs at 2.56 Å and all of the Fe1–Mn1 pairs at 2.57 Å", "energy_meV_per_magnetic_atom": 10.0}]}, "structure": {"cell": {"a": 5.142, "c": 8.363}, "sites": [["Mn", "2a", 0, 0, 0], ["Mn", "2c", "1/3", "2/3", 0.25], ["Fe", "6g", 0.5, 0, 0], ["Fe", "6h", 0.8242, 0.6484, 0.25]], "relaxed_in": "r²SCAN", "starting_structure": "a calculated one from the Alexandria database"}, "ground_state": {"method": "r²SCAN", "program": "dft", "energy_above_hull_meV_per_atom": 127}, "notes_on_the_results": {"notes": ["By their coarse meshes of k-points, the list's energies can be several meV off.", "The polarisation is averaged over about 0.1 eV, and is negative since it favours the minority spin.", "Another structure of this formula, one from the Materials Project in space group P4/mmm, lies 48 meV per atom below the crystal.", "Spins are parallel out to 2.54 Å, and opposed in all of the Fe1–Mn2 pairs at 2.56 Å and in none of the Fe1–Fe1 pairs at 2.57 Å.", "This is the lowest state found from 88 collinear starts. The list's distances and energies, per Mn or Fe atom, are from rougher runs with fewer k-points, on one structure close to the final one. With the two compared states relaxed and with the full k-points, this state lies 21 meV per Mn or Fe atom below parallel spins. The list leaves out further states, from +30 up."]}}